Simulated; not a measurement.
{"formula": "Sc3CoC4", "space_group": "Immm", "property": "relaxed structure and formation energy", "method": {"name": "r²SCAN", "program": "dft", "known_error": "On magnetic metals in our tests, it missed measured formation enthalpies by 0.08 eV per atom and volumes by 2% on average. Its competing phases and elements may have used any of our builds. Put on one zero, their energies agreed within 0.13 meV per atom in nine of ten, but about one magnetic run in fifty ended in another state."}, "notes": ["A learned potential took the relaxation's first steps, and DFT finished it. No distortion of lower symmetry was looked for, except any that an order of spins or orbitals brings, so the crystal may be unstable against one.", "The hull is built from a list of measured and predicted phases of these elements, in the same method. Most of those were relaxed by a learned potential and then loosely by DFT, which in a few left the potential's cell as it was.", "In our tests the cohesive energies of 22 transition metals missed by 0.4 eV per atom on average, and a compound carries its elements' errors in proportion.", "The states at the Fermi level are averaged over about 0.1 eV.", "A label such as Sc1 counts that element's sites, in the structure's order.", "The formation energy is relative to hcp Sc (ferromagnetic in r²SCAN, unlike the real metal; the moments lower that metal by about 40 meV per Sc atom), ferromagnetic fcc Co (lower in r²SCAN than its usual form) and graphite.", "Our list of phases has no other structure of this formula, so none was compared.", "r²SCAN puts the magnetic metals Cr, Fe and Co too low in energy beside many of their compounds, so one that has been made can seem unstable, most of all where that element is among its competing phases. In our tests, the formation energies of CoSb, Co₂P, Zr₂Co, HfCo₂, FeGe, FeSi and Cr₃Si lay about 0.1 to 0.2 eV per atom above measured ones, but those of Pt's alloys with Cr or Fe (CrPt₃, FePt, FePt₃ and Fe₃Pt) lay about as far below."], "caution": "Some of these results are doubtful; see the notes after them.", "values": {"formation_energy_eV_per_atom": -0.535, "energy_above_hull_meV_per_atom": 0, "cohesive_energy_eV_per_atom": 6.44, "band_gap_eV": 0.0, "states_at_fermi_level_per_eV_per_atom": 0.26, "unenhanced_sommerfeld_coefficient_mJ_per_K2_per_mol_of_atoms": 0.6, "density_g_per_cm3": 4.54, "volume_Å3_per_atom": 11.05, "magnetic_order": "antiferromagnetic", "kind_of_order_is_decided_in_this_method": true, "net_moment_μB_per_formula_unit": 0.0, "dimensions_of_bonding": 3, "is_polar": false, "nearest_neighbours_Å": {"C–C": 1.45, "Co–C": 2.06, "Sc–C": 2.36}, "neighbours": {"Sc1": "8 C at 2.37 Å, 4 Co at 2.76 Å and 6 Sc (4 at 3.12 and 2 at 3.43 Å)", "Sc2": "6 C (2 at 2.36 and 4 at 2.37 Å), 2 Co at 2.82 Å and 8 Sc (2 at 3.12, 4 at 3.13 and 2 at 3.43 Å)", "Co": "4 C at 2.06 Å and 8 Sc (4 at 2.76 and 4 at 2.82 Å)", "C": "1 C at 1.45 Å, 1 Co at 2.06 Å (C–C–Co 134°) and 5 Sc (1 at 2.36 and 4 at 2.37 Å)"}, "shortest_distances_of_other_pairs_Å": {"Co–Co": 3.43}, "lowest_mixture_of_other_formulas": [{"formula": "Sc3C4", "space_group": "P4/mnc", "share_of_atoms": 0.875, "formation_energy_eV_per_atom": -0.554, "structure_is_from": "the Materials Project"}, {"formula": "Co", "share_of_atoms": 0.125}], "energy_above_that_mixture_meV_per_atom": -50}, "measured": ["Measured at an unlisted temperature: a = 3.393 Å, b = 4.369 Å and c = 11.985 Å (Rohrmoser et al., Journal of the American Chemical Society, 2007; COD 4109719). The relaxed volume is 0.5% smaller. In the measured cell, the relaxed fractional coordinates put every atom within 0.02 Å of its measured place.", "Measured: Sommerfeld coefficient 0.713 mJ/(K²·mol of atoms) (specific heat).", "Measured: band gap 0 eV (a metal, no gap).", "Measured: volume 11.11 Å³/atom (293 K, diffraction)."], "structure": {"cell": {"a": 3.429, "b": 4.324, "c": 11.922}, "sites": [["Sc", "2a", 0, 0, 0], ["Sc", "4j", 0.5, 0, 0.3118], ["Co", "2c", 0.5, 0.5, 0], ["C", "8l", 0, 0.3324, 0.3764]], "relaxed_in": "r²SCAN", "before_relaxation": {"source": "a measured one from the Crystallography Open Database", "space_group": "Immm", "cell": {"a": 3.393, "b": 4.369, "c": 11.985}, "sites": [["Sc", "2a", 0, 0, 0], ["Sc", "4j", 0.5, 0, 0.312], ["Co", "2c", 0.5, 0.5, 0], ["C", "8l", 0, 0.3336, 0.3752]]}}, "notes_on_the_results": {"notes": ["Through its 8 C, Sc1 shares faces with 2 Sc, edges with 8 Sc and 4 Co, and corners with 8 Sc. Through its 6 C, Sc2 shares edges with 10 Sc and 2 Co, and corners with 4 Sc (Sc–C–Sc 156°) and 2 Co. Through its 4 C, Co shares edges with 8 Sc, and corners with 4 Sc.", "The relaxed crystal is itself among the listed phases, one from the Materials Project, and the Materials Project or the COD lists a sample in its space group.", "DFT often gives a metal weak moments that the real one lacks, so this one's may not be real.", "Its electrons could fill whole bands, but these overlap the next by at least 0.76 eV."]}, "run_times": {"relaxation_and_ground_state": ["r²SCAN single point, 10 runs: from 4 s (8 atoms, 320 k-points, light settings) to 40 s (16 atoms, 160 k-points, spin-polarised, light settings) on 4 vCPUs, summing to 1.9 min.", "r²SCAN single point, 4 runs (16 atoms, spin-polarised): from 12 s (240 k-points, light settings) to 19 s (576 k-points) on 16 vCPUs, summing to 57 s.", "r²SCAN relaxation, 2 runs (8 atoms, 480 k-points, 5 steps): 5 s and 14 s (spin-polarised) on 16 vCPUs.", "r²SCAN relaxation, 2 runs (8 atoms): 24 s (480 k-points, spin-polarised, 5 steps) and 38 s (1,125 k-points, 4 steps) on 4 vCPUs.", "r²SCAN relaxation (16 atoms, 576 k-points, spin-polarised, 5 steps): 5 s on one H100 GPU.", "r²SCAN single point with band energies (16 atoms, 576 k-points, bands at 356 k-points, spin-polarised): 34 s on 16 vCPUs (AMD EPYC).", "Together these used 41 vCPU-minutes and 5 s of an H100."]}}